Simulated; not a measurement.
{"formula": "Zr3PN", "space_group": "Cmcm", "property": "plasma frequency and Fermi velocity", "method": {"name": "r²SCAN", "program": "The DFT code and BoltzTraP2 26.3.1", "known_error": "In our tests on 28 metals, its plasma frequencies missed the measured ones by 13% in the median and were mostly too high, most of all in the magnets Fe and FeSn, at 1.7 and 2.6 times the measured."}, "notes": ["BoltzTraP2 interpolated the bands from 238 irreducible k-points. The sums over the Fermi surface are at 300 K, without spin–orbit coupling. The plasma frequency is Drude's, unscreened. All electrons are taken to have one mean free path λ, which isn't calculated. Correlations that make electrons heavier are left out."], "values": {"plasma_frequency_eV": 3.1, "rms_fermi_velocity_1e5_m_per_s": 4.23, "resistivity_times_mean_free_path_1e-16_ohm_m2": 24.3, "lowest_plasma_frequency_eV": 2.13, "highest_plasma_frequency_eV": 3.54, "resistivity_times_mean_free_path_along_best_axis_1e-16_ohm_m2": 17.5, "resistivity_times_mean_free_path_along_worst_axis_1e-16_ohm_m2": 45.1}, "structure": {"cell": {"a": 3.452, "b": 11.055, "c": 8.421}, "sites": [["Zr", "4c", 0, 0.0639, 0.25], ["Zr", "8f", 0, 0.3654, 0.0574], ["P", "4c", 0, 0.7445, 0.25], ["N", "4a", 0, 0, 0]], "relaxed_in": "r²SCAN", "starting_structure": "a calculated one from the Alexandria database"}, "ground_state": {"method": "r²SCAN", "program": "dft", "energy_above_hull_meV_per_atom": 0, "magnetic_order": "none"}, "notes_on_the_results": {"notes": ["The plasma frequency is 3.54 eV along c, 3.42 along a and 2.13 along b, with a root mean square of 3.10. On their own k-mesh, these sums have 0.33 states per eV and atom at the Fermi level.", "The resistivity times λ is 17.5 × 10⁻¹⁶ Ω m² along a, 22.7 along c and 45.1 along b, with a harmonic mean of 24.3."]}, "run_times": {"this_property": ["r²SCAN single point with band energies, 3 runs (10 atoms, 288 k-points): from 9 s (bands at 88 k-points) to 16 s (bands at 238 k-points) on 16 vCPUs (AMD EPYC), summing to 40 s.", "BoltzTraP2, band interpolation and Boltzmann transport, 2 runs (10 atoms): 5 s (5 bands, 88 irreducible k-points) and 6 s (6 bands, 238 irreducible k-points) on 4 vCPUs (AMD EPYC).", "Together these used 11 vCPU-minutes."]}}